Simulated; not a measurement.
{"material": "amorphous Sn₆₉Al₁₉In₁₂ oxide", "family": "amorphous oxide semiconductors", "design": {"base": "Sn", "second": "Al", "second_percent": 19, "third": "In", "third_percent": 12, "fourth": null, "fourth_percent": 0}, "nominal_atomic_percent": {"Al": 6.68, "In": 4.22, "O": 64.85, "Sn": 24.25}, "method": "One cell of this glass, which learned potentials quenched from the melt and DFT then relaxed. One cell's values scatter about the glass's. Springs kept the hot anions from pairing. So fast a quench leaves more disorder than a real glass has, and the composition may really crystallise or unmix. VASP then calculated the cells in r²SCAN+rVV10 at one k-point, without spin. A cell counts as relaxed if no force is over 0.15 eV/Å. A learned potential proposes how the ions follow a strain or a field, and directions in which it slides are pinned. That can leave one cell's modulus a fifth too high. The moduli are Voigt's averages, an upper bound. Neighbours are counted within 1.32 times the cation's usual distance to its three nearest anions, and their means are over the cations. The mean bond length averages each kind of bond's median. The formation energy is from the elements' crystals and molecules, whose runs had their own cutoff and k-meshes, with no correction. The electrons' responses are plain r²SCAN's. ε∞ is from our DFT code, by perturbation theory on a 3×3×3 mesh, with the cells as VASP had relaxed them. The ions' part of κ is VASP's, with Born charges from a finite field at one k-point. The spectrum is VASP's, of independent electrons on a 3×3×3 mesh, with the empty bands raised by HSE06's shift. Tauc's line is fitted where α is 30,000 to 200,000 per cm, and no gap is given where it ends well below the cells' lowest transitions. The index is at 633 nm, from our DFT code's ε∞, with that spectrum's dispersion.", "check_against_measurements": {"summary": "Against measurements on dense films and bulk glasses of oxides and oxynitrides, this method's mean error, and its root-mean-square error in a change, were: density 1% low and 5% (45 cases); Young's modulus 18% low and 21% (29 cases); index 1% high and 3% (34 cases); dielectric constant κ 3% low and 37% (76 cases); Tauc gap 13% low and 23% (31 cases, and 1 with no value). Over amorphous materials of all sorts, they were 1% high and 2% for 50 bond lengths, and 1% high and 13% for 53 coordination numbers. No formation energy or thermal conductivity was compared. Those cases had ε∞ from VASP's finite field at one k-point, so the index and κ with our DFT code's ε∞ haven't been compared with measurements.", "properties": {"density": {"bar": "met", "least_change_taken_as_resolved": "12%"}, "Young's modulus": {"bar": "missed, with an error in a change of 21% (23% among films), against a bar of 11% and 64% for predicting no change", "least_change_taken_as_resolved": "26%"}, "refractive index": {"bar": "missed, with an error in a change of 4.1% among films, against a bar of 3.5% and 19% for predicting no change", "least_change_taken_as_resolved": "7%"}, "dielectric constant κ": {"bar": "missed, with an error in a change of 37% (45% among films), against a bar of 15% and 90% for predicting no change", "least_change_taken_as_resolved": "57%"}, "mean bond length": {"bar": "missed, with an error in a change of 2.7% among films, against a bar of 2% and 22% for predicting no change", "least_change_taken_as_resolved": "4%"}, "mean coordination number": {"bar": "missed, with an error in a change of 13% (15% among films), against a bar of 10% and 69% for predicting no change", "least_change_taken_as_resolved": "17%"}}}, "atoms_in_the_cell": {"Al": 7, "In": 3, "O": 63, "Sn": 24}, "density_g_per_cm3": 6.015, "youngs_modulus_gpa": 117.292, "mean_coordination": 5.588, "mean_bond_length_angstrom": 2.036, "formation_energy_ev_per_atom": -1.975, "static_dielectric_constant": 15.65, "refractive_index": 2.063, "tauc_gap_ev": 2.452, "bulk_modulus_gpa": 78.115, "shear_modulus_gpa": 46.926, "electronic_dielectric_constant": 4.059, "hse06_gap_between_levels_at_gamma_ev": 2.18, "failures": [], "structure_from_the_learned_potential": {"cubic_cell_side_angstrom": 10.67, "positions_angstrom": {"Al": [[3.475, 6.052, 7.193], [6.612, 8.373, 2.878], [6.62, 9.454, 10.498], [7.06, 2.012, 0.009], [9.454, 0.535, 9.576], [7.986, 4.422, 5.876], [7.037, 1.45, 7.491]], "In": [[6.79, 4.734, 2.646], [6.524, 6.314, 10.118], [3.798, 3.211, 1.874]], "O": [[7.926, 5.529, 1.071], [4.278, 7.637, 6.693], [9.069, 5.166, 7.115], [10.242, 8.547, 1.239], [10.203, 4.484, 9.477], [8.738, 0.724, 7.873], [6.305, 8.188, 9.092], [1.986, 10.634, 0.03], [6.863, 0.391, 0.661], [1.718, 5.677, 6.814], [5.546, 1.498, 4.313], [3.301, 10.22, 4.885], [2.52, 7.922, 0.947], [9.956, 0.483, 0.692], [8.261, 8.921, 3.576], [6.469, 2.84, 1.469], [3.741, 5.597, 5.33], [8.882, 0.732, 5.342], [2.347, 8.904, 8.774], [10.513, 7.664, 7.476], [0.734, 8.229, 4.131], [1.186, 5.079, 4.043], [8.537, 6.842, 9.539], [4.962, 4.03, 3.389], [6.431, 0.035, 6.597], [8.619, 2.301, 9.926], [2.536, 5.205, 1.781], [5.397, 2.308, 6.824], [10.539, 0.36, 3.302], [5.374, 9.621, 2.351], [6.186, 1.775, 9.122], [7.463, 8.512, 1.216], [8.147, 9.849, 9.658], [6.305, 6.691, 3.37], [2.069, 10.262, 2.497], [0.358, 1.383, 8.865], [10.514, 9.709, 9.113], [6.602, 4.43, 9.185], [1.315, 2.879, 0.533], [3.958, 10.512, 7.64], [0.633, 3.295, 7.321], [2.906, 2.067, 8.717], [4.195, 4.465, 7.473], [10.643, 2.679, 5.078], [3.507, 7.705, 3.46], [7.914, 0.798, 2.912], [4.102, 3.883, 10.542], [3.85, 6.714, 8.917], [0.417, 6.905, 10.107], [6.39, 5.08, 5.74], [3.123, 2.762, 5.477], [5.064, 6.327, 0.839], [8.009, 2.914, 6.957], [9.966, 2.843, 2.159], [1.983, 2.54, 2.852], [1.024, 0.213, 6.44], [1.99, 5.044, 9.333], [4.163, 1.168, 1.513], [5.984, 8.873, 4.646], [8.032, 8.33, 6.656], [8.147, 3.798, 4.197], [0.056, 6.005, 2.062], [4.754, 9.562, 10.357]], "Sn": [[1.569, 3.972, 5.639], [8.987, 9.943, 1.995], [1.063, 8.765, 10.405], [1.277, 3.192, 9.27], [7.692, 9.706, 5.377], [1.01, 1.139, 1.622], [0.797, 4.12, 2.234], [2.039, 0.186, 8.351], [4.596, 0.615, 5.838], [4.408, 8.649, 8.494], [8.461, 3.969, 8.699], [4.894, 7.164, 4.792], [1.768, 6.897, 3.067], [9.448, 6.742, 0.7], [3.323, 5.883, 0.009], [4.721, 3.116, 8.771], [10.188, 1.56, 6.756], [0.284, 5.96, 8.228], [9.183, 2.075, 3.801], [1.415, 10.043, 4.45], [5.941, 0.98, 2.438], [8.934, 8.492, 8.358], [4.836, 3.851, 5.444], [3.63, 9.778, 1.337]]}}, "structure_relaxed_by_dft": {"cubic_cell_side_angstrom": 10.662, "positions_angstrom": {"Al": [[3.467, 6.055, 7.2], [6.613, 8.359, 2.88], [6.62, 9.445, 10.486], [7.043, 2.01, 0.003], [9.454, 0.543, 9.581], [8.001, 4.429, 5.873], [7.033, 1.449, 7.483]], "In": [[6.768, 4.744, 2.615], [6.509, 6.327, 10.072], [3.812, 3.202, 1.872]], "O": [[7.922, 5.51, 1.039], [4.26, 7.639, 6.689], [9.083, 5.169, 7.116], [10.236, 8.521, 1.243], [10.194, 4.492, 9.495], [8.724, 0.694, 7.87], [6.305, 8.213, 9.067], [1.993, 10.627, 0.027], [6.838, 0.392, 0.643], [1.719, 5.67, 6.799], [5.569, 1.463, 4.316], [3.284, 10.206, 4.906], [2.521, 7.892, 0.947], [9.96, 0.472, 0.696], [8.245, 8.935, 3.585], [6.439, 2.843, 1.454], [3.741, 5.593, 5.33], [8.84, 0.749, 5.34], [2.349, 8.883, 8.769], [10.528, 7.681, 7.445], [0.741, 8.194, 4.156], [1.197, 5.06, 4.034], [8.529, 6.848, 9.502], [4.97, 4.009, 3.406], [6.388, 0.037, 6.609], [8.606, 2.293, 9.918], [2.552, 5.193, 1.781], [5.415, 2.33, 6.817], [10.529, 0.346, 3.308], [5.379, 9.606, 2.355], [6.176, 1.768, 9.109], [7.455, 8.499, 1.218], [8.178, 9.828, 9.683], [6.285, 6.679, 3.366], [2.056, 10.222, 2.494], [0.34, 1.41, 8.868], [10.544, 9.726, 9.099], [6.585, 4.426, 9.164], [1.32, 2.872, 0.531], [3.924, 10.529, 7.641], [0.618, 3.309, 7.319], [2.892, 2.069, 8.699], [4.187, 4.469, 7.473], [10.64, 2.677, 5.074], [3.495, 7.699, 3.44], [7.921, 0.813, 2.87], [4.089, 3.874, 10.53], [3.878, 6.714, 8.916], [0.407, 6.91, 10.071], [6.403, 5.085, 5.773], [3.141, 2.74, 5.496], [5.08, 6.3, 0.841], [8.043, 2.908, 6.962], [9.976, 2.828, 2.16], [1.996, 2.521, 2.857], [0.991, 0.213, 6.443], [1.99, 5.061, 9.325], [4.154, 1.152, 1.521], [5.971, 8.858, 4.644], [8.035, 8.338, 6.642], [8.144, 3.805, 4.19], [0.056, 5.98, 2.038], [4.749, 9.535, 10.361]], "Sn": [[1.573, 3.955, 5.636], [8.99, 9.926, 1.997], [1.071, 8.754, 10.408], [1.282, 3.208, 9.264], [7.652, 9.719, 5.379], [1.017, 1.131, 1.624], [0.816, 4.101, 2.224], [1.995, 0.175, 8.362], [4.551, 0.667, 5.843], [4.402, 8.664, 8.477], [8.455, 3.981, 8.714], [4.868, 7.174, 4.785], [1.759, 6.876, 3.057], [9.448, 6.717, 0.669], [3.329, 5.883, 0.012], [4.702, 3.105, 8.764], [10.154, 1.575, 6.757], [0.266, 5.96, 8.192], [9.173, 2.077, 3.798], [1.403, 10.021, 4.454], [5.941, 0.97, 2.435], [8.956, 8.511, 8.334], [4.85, 3.87, 5.456], [3.632, 9.756, 1.35]]}}, "run_times": ["melt and quench on the learned potential PET-MAD-S 1.6 (102 atoms): 7,027 s on 4 vCPUs (Intel Xeon).", "r²SCAN response to a field in our DFT code, 4 runs (97 to 102 atoms): 25 to 28 s each on one H100."]}